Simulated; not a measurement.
{"formula": "Ni2Cu2Zn3", "space_group": "Cmmm", "property": "orbital make-up of the electronic states", "method": {"name": "r²SCAN, with Löwdin's projections of the states", "program": "our DFT code", "known_error": "In our tests on 61 crystals, our DFT code and VASP agreed within 0.05 eV on a centre and 1 point on a share nine times in ten, but another choice of orbitals often changes a share by 10 to 60% of itself, and typically moves a centre by 0.1 eV, or by 0.3 for an early metal's d and 0.7 for a metal's p."}, "notes": ["Our DFT code projects the states on free atoms' orbitals, made orthogonal by Löwdin's method, and our own script averages over energy, so counts and shares are approximate.", "A shell's centre is the mean energy of the middle 80% of its filled states, over all its element's atoms, and its marks are the means around their 10% and 90% points. Its count includes its share of the bonds, so a formally empty shell has one too.", "In our tests against measurement (in arXiv:1505.05245 and arXiv:2007.11150), r²SCAN put the d states of Zn and Cd 1.6 to 3.2 eV too high.", "Energies are from the Fermi level, and states are counted down to −12 eV, or −17 for Zn 3d. A shell may have gaps between its marks, so its centre is a mean and needn't be a level. Weight in a distant band can pull a mark far out, and the centre too.", "Densities of states are of both spins, and are converged to about 5%, except beside narrow peaks and in dips. Those at the Fermi level are averaged over about 0.1 eV, so beside a steep edge they take in its tail."], "caution": "Some of these results are doubtful; see the notes after them.", "values": {"filled_shells": {"Ni 3d": {"electrons_per_atom": 9.1, "centre_eV": -1.64, "lower_mark_eV": -3.2, "upper_mark_eV": -0.7}, "Cu 3d": {"electrons_per_atom": 9.8, "centre_eV": -3.2, "lower_mark_eV": -4.4, "upper_mark_eV": -2.1}, "Zn 3d": {"electrons_per_atom": 10.0, "centre_eV": -7.55, "lower_mark_eV": -8.1, "upper_mark_eV": -6.9}}, "states_at_the_fermi_level_per_eV_per_atom": 0.33, "mean_states_per_eV_per_atom_in_ranges_from_the_fermi_level": {"−1.5 to 0 eV": 1.08, "−0.3 to 0 eV": 0.35, "0 to 0.3 eV": 0.32, "0 to 1.5 eV": 0.29}, "shares_at_the_fermi_level_percent": {"Ni 3d": 40, "Cu 3d": 6, "Zn 3d": 1, "the rest": 52}, "states_at_the_fermi_level_per_eV_per_atom_of_its_element": {"Ni 3d": 0.46, "Cu 3d": 0.073, "Zn 3d": 0.01}}, "structure": {"cell": {"a": 3.553, "b": 18.396, "c": 2.572}, "sites": [["Ni", "4i", 0, 0.0694, 0], ["Cu", "4i", 0, 0.2069, 0], ["Zn", "2c", 0.5, 0, 0.5], ["Zn", "4j", 0, 0.3582, 0.5]], "relaxed_in": "r²SCAN", "starting_structure": "a calculated one from the Alexandria database"}, "ground_state": {"method": "r²SCAN", "program": "our DFT code", "energy_above_hull_meV_per_atom": 72, "magnetic_order": "none"}, "notes_on_the_results": {"notes": ["Within 1.5 eV of the Fermi level the density of states, per eV and atom and averaged over about 0.1 eV, is highest (2.13) at −1.00 eV. Within 1.5 eV of the Fermi level it is lowest (0.24) at the upper end of that range.", "The rest of the states lies in shells that aren't named, such as most elements' outer s, or in no orbital, as between the atoms. At the Fermi level it is so large that the named shells are a poor description. Most metals' empty p shells aren't projected on, so their neighbours' counts and shares take in part of that weight."]}, "run_times": {"this_property": ["Our DFT code, r²SCAN single point with density of states (7 atoms, 1,400 k-points, 9,025-point k-mesh for the density of states): 38 s on 16 vCPUs (AMD EPYC)."]}}